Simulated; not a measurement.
{"material": "Ni(001) on TiO₂-ended BaTiO₃(001) (cubic perovskite structure)", "family": "metal films on oxides and halides", "design": {"metal": "Ni(001)", "substrate": "BaTiO3(001):TiO2"}, "interface": "Ni(001) on TiO₂-ended BaTiO₃(001) (cubic perovskite structure)", "metal_structure": "fcc", "model": "A clean film on a clean face, at 0 K. It is strained to a common cell with at least six of its atoms to a layer, and never to a smaller one or a multiple of that, even where the two lattices match, so it usually meets the face at many different sites. The work of adhesion is the work to part them, or twice the metal's surface energy if that is less. The contact angle follows from it by the Young–Dupré equation.", "method": "r²SCAN+rVV10 with PAW at 450 eV, in the DFT code. The learned potential PET-MAD searched for the face's reconstruction and the film's placing, and DFT relaxed the lowest that it found, with the ceramic's lower half held and the film's outer layers rigid. There is no dipole correction. Each material's crystal and surface energy, and an insulator's band edges, were calculated once beforehand, and aren't among this design's timed runs.", "check_against_measurements": {"summary": "The work of adhesion was compared with published wetting, mostly read at second hand (Harding 1970, Ogino 1973, Li 1992, Gladkikh 2015, and others). Nearly all is of liquid drops, whose works were divided by 0.78, the median ratio of the liquids' measured tensions to the calculated surface energies. On 46 pairs, changes were 0.73 J/m² off, against 0.84 for predicting none, but changes of substrate alone were no better than predicting none, and Fe, Co and Ni on silica came out about 1 J/m² too low. So the least change is supported only for a change of metal. A single contact angle, fitted to all pairs, does better, at 0.60. Pairs that reacted in the laboratory were left out, though some are allowed here, such as Ti on MgO. The angle was not scored, and the height and the barrier are unchecked. Three pairs that were found later, on Y₂O₃ and BaTiO₃, were missed by 0.4 to 0.6 J/m², and leave those figures nearly as they are. Only 16 of the listed crystals were compared, so the rest are unchecked, as are films of Sb, Bi and compounds.", "properties": {"work of adhesion": {"bar": "missed, with an error in a change of 0.73 J/m² where at most 0.45 was allowed, and 73% of signs right where 80% were needed", "least_change_taken_as_resolved": "0.8 J/m²"}}, "failed": {"a work of adhesion's change between two substrates": "an error in a change of 0.68 J/m², against a bar of 0.45 and 0.60 for predicting no change"}}, "warnings": ["A barrier below about 1 eV may be no barrier at all, since r²SCAN's Fermi level stops near its own conduction edge, which lies up to 0.8 eV below HSE06's.", "The pair was screened for reactions by a potential with no spin, which can miss this metal's.", "There is no Hubbard U, and no spin unless the metal is a magnet, so electrons that pass to the oxide's cations are poorly described."], "work_of_adhesion_J_per_m2": 2.09, "work_to_part_J_per_m2": 2.09, "work_to_part_before_sides_relax_J_per_m2": 2.74, "work_to_part_by_PET_MAD_J_per_m2": 1.6, "contact_angle_degrees": 107, "metal_surface_energy_J_per_m2": 2.91, "ceramic_surface_energy_mean_of_both_faces_J_per_m2": 1.28, "first_layer_above_highest_ceramic_atom_angstrom": 1.68, "first_layer_to_nearest_ceramic_atom": {"Ni–Ba": {"least_angstrom": 3.97, "mean_angstrom": 4.28}, "Ni–O": {"least_angstrom": 1.95, "mean_angstrom": 2.09}, "Ni–Ti": {"least_angstrom": 2.34, "mean_angstrom": 2.59}}, "in_the_top_angstrom_of_a_cell_of_the_bare_face": "2 O and 1 Ti", "area_angstrom2": 79.3, "film_principal_strains": [0.0076, 0.0076], "angle_as_laid_between_film_shortest_in_plane_bond_and_face_shortest_repeat_degrees": 29.7, "k_mesh": [3, 3, 1], "electron_barrier_with_HSE06_edges_eV": 0.11, "ceramic_HSE06_gap_on_its_mesh_eV": 3.25, "barrier_range_over_the_middle_atoms_eV": 0.44, "barrier_definition": "The bulk's HSE06 conduction edge, lined up on the electrostatic potential at the slab's middle atoms, less the slab's r²SCAN+rVV10 Fermi level. The range is the span of those atoms' line-ups. That span is between single sites of a thin, relaxed slab, and isn't the mean's error. In 173 test designs the innermost atoms alone moved the mean by at most about 0.25 eV.", "bulk_HSE06_and_r2SCAN_edges_seconds_on_16_CPUs": 14, "structure_relaxed_by_PET_MAD": {"cell_angstrom": [[3.982, 7.965, 0.0], [-7.965, 3.982, 0.0], [0.0, 0.0, 28.075]], "elements": ["Ba", "Ba", "Ba", "Ba", "Ba", "O", "O", "O", "O", "O", "Ti", "Ti", "Ti", "Ti", "Ti", "O", "O", "O", "O", "O", "O", "O", "O", "O", "O", "Ba", "Ba", "Ba", "Ba", "Ba", "O", "O", "O", "O", "O", "Ti", "Ti", "Ti", "Ti", "Ti", "O", "O", "O", "O", "O", "O", "O", "O", "O", "O", "Ba", "Ba", "Ba", "Ba", "Ba", "O", "O", "O", "O", "O", "Ti", "Ti", "Ti", "Ti", "Ti", "O", "O", "O", "O", "O", "O", "O", "O", "O", "O", "Ni", "Ni", "Ni", "Ni", "Ni", "Ni", "Ni", "Ni", "Ni", "Ni", "Ni", "Ni", "Ni", "Ni", "Ni", "Ni", "Ni", "Ni", "Ni", "Ni", "Ni", "Ni", "Ni", "Ni", "Ni", "Ni", "Ni", "Ni", "Ni", "Ni", "Ni", "Ni", "Ni", "Ni", "Ni", "Ni", "Ni", "Ni", "Ni", "Ni", "Ni", "Ni", "Ni", "Ni", "Ni", "Ni", "Ni", "Ni", "Ni", "Ni", "Ni", "Ni"], "positions_angstrom": [[-3.976, 3.989, 5.522], [-3.976, 7.972, 5.522], [-7.959, 3.989, 5.522], [0.006, 3.989, 5.522], [0.006, 7.972, 5.522], [-1.995, 5.97, 5.5], [-1.995, 9.952, 5.5], [-5.978, 5.97, 5.5], [1.987, 5.97, 5.5], [-1.995, 1.987, 5.5], [-1.978, 5.988, 7.386], [-1.978, 9.97, 7.386], [-5.96, 5.988, 7.386], [2.004, 5.988, 7.386], [-1.978, 2.006, 7.386], [-3.99, 5.969, 7.413], [-3.99, 9.952, 7.413], [-0.008, 1.987, 7.413], [-0.008, 5.969, 7.413], [-0.008, 9.952, 7.413], [-1.995, 3.974, 7.413], [-1.995, 7.957, 7.413], [-5.978, 3.974, 7.413], [-5.978, 7.957, 7.413], [1.987, 7.957, 7.413], [-3.982, 3.982, 9.457], [-3.982, 7.965, 9.457], [0.0, 0.0, 9.457], [-0.0, 3.982, 9.457], [-0.0, 7.965, 9.457], [-1.991, 5.974, 9.457], [-1.991, 9.956, 9.457], [-5.974, 5.974, 9.457], [1.991, 5.974, 9.457], [-1.991, 1.991, 9.457], [-2.046, 5.932, 11.392], [-2.048, 9.901, 11.41], [-6.031, 5.91, 11.396], [1.946, 5.921, 11.394], [-2.056, 1.943, 11.392], [-3.935, 5.997, 11.445], [-3.938, 9.975, 11.46], [0.047, 2.011, 11.468], [0.05, 6.001, 11.467], [-3.936, 2.02, 11.457], [-1.969, 4.029, 11.468], [-1.961, 8.006, 11.459], [-5.953, 4.026, 11.458], [2.021, 4.029, 11.469], [2.017, 8.012, 11.446], [-3.994, 4.019, 13.459], [-3.976, 7.924, 13.461], [-4.023, 11.933, 13.464], [-0.004, 3.981, 13.412], [0.038, 7.971, 13.458], [-2.0, 6.021, 13.488], [-1.973, 9.973, 13.474], [-5.936, 5.96, 13.49], [2.033, 6.014, 13.491], [-2.01, 1.983, 13.492], [-1.877, 6.005, 15.42], [-1.983, 9.956, 15.427], [-6.094, 5.948, 15.424], [2.021, 5.853, 15.424], [-2.017, 2.106, 15.422], [-3.951, 5.996, 15.758], [-3.95, 9.688, 15.508], [-0.052, 2.068, 15.46], [0.076, 5.928, 15.459], [-3.992, 2.3, 15.52], [-1.917, 4.06, 15.46], [-1.692, 8.001, 15.515], [-6.249, 3.978, 15.514], [1.943, 3.931, 15.456], [1.994, 8.004, 15.762], [-0.092, 16.917, 17.307], [-3.014, 12.061, 17.311], [-5.36, 10.981, 17.452], [-2.226, 15.624, 17.335], [-4.295, 14.207, 17.338], [-6.584, 12.943, 17.466], [-8.919, 11.86, 17.313], [-3.657, 17.69, 17.337], [-5.714, 16.265, 17.337], [-7.854, 14.994, 17.316], [-1.979, 9.972, 17.756], [-6.985, 18.556, 17.455], [-0.98, 13.347, 17.46], [-2.496, 8.234, 19.173], [-1.477, 11.712, 19.176], [-3.723, 10.484, 19.173], [-0.648, 15.092, 19.132], [-2.712, 13.827, 19.098], [-4.832, 12.616, 19.129], [-7.105, 11.308, 19.132], [-1.855, 17.213, 19.096], [-3.975, 15.948, 19.077], [-6.094, 14.682, 19.1], [-8.21, 13.447, 19.175], [-5.245, 18.066, 19.097], [-7.307, 16.802, 19.128], [-0.147, 16.712, 20.842], [-3.21, 12.117, 20.842], [-5.355, 10.892, 20.842], [-2.291, 15.487, 20.842], [-4.436, 14.262, 20.842], [-6.58, 13.036, 20.842], [-8.724, 11.811, 20.842], [-3.517, 17.631, 20.842], [-5.661, 16.406, 20.842], [-7.805, 15.181, 20.842], [-1.985, 9.973, 20.842], [-6.886, 18.55, 20.842], [-1.066, 13.343, 20.842], [-2.444, 8.288, 22.575], [-1.525, 11.658, 22.575], [-3.67, 10.432, 22.575], [-0.606, 15.028, 22.575], [-2.751, 13.802, 22.575], [-4.895, 12.577, 22.575], [-7.04, 11.352, 22.575], [-1.832, 17.172, 22.575], [-3.976, 15.946, 22.575], [-6.12, 14.721, 22.575], [-8.265, 13.496, 22.575], [-5.202, 18.091, 22.575], [-7.346, 16.866, 22.575]]}, "structure_relaxed_by_DFT": {"cell_angstrom": [[3.982, 7.965, 0.0], [-7.965, 3.982, 0.0], [0.0, 0.0, 28.075]], "elements": ["Ba", "Ba", "Ba", "Ba", "Ba", "O", "O", "O", "O", "O", "Ti", "Ti", "Ti", "Ti", "Ti", "O", "O", "O", "O", "O", "O", "O", "O", "O", "O", "Ba", "Ba", "Ba", "Ba", "Ba", "O", "O", "O", "O", "O", "Ti", "Ti", "Ti", "Ti", "Ti", "O", "O", "O", "O", "O", "O", "O", "O", "O", "O", "Ba", "Ba", "Ba", "Ba", "Ba", "O", "O", "O", "O", "O", "Ti", "Ti", "Ti", "Ti", "Ti", "O", "O", "O", "O", "O", "O", "O", "O", "O", "O", "Ni", "Ni", "Ni", "Ni", "Ni", "Ni", "Ni", "Ni", "Ni", "Ni", "Ni", "Ni", "Ni", "Ni", "Ni", "Ni", "Ni", "Ni", "Ni", "Ni", "Ni", "Ni", "Ni", "Ni", "Ni", "Ni", "Ni", "Ni", "Ni", "Ni", "Ni", "Ni", "Ni", "Ni", "Ni", "Ni", "Ni", "Ni", "Ni", "Ni", "Ni", "Ni", "Ni", "Ni", "Ni", "Ni", "Ni", "Ni", "Ni", "Ni", "Ni", "Ni"], "positions_angstrom": [[-3.976, 3.989, 5.522], [-3.976, 7.972, 5.522], [-7.959, 3.989, 5.522], [0.006, 3.989, 5.522], [0.006, 7.972, 5.522], [-1.995, 5.97, 5.5], [-1.995, 9.952, 5.5], [-5.978, 5.97, 5.5], [1.987, 5.97, 5.5], [-1.995, 1.987, 5.5], [-1.978, 5.988, 7.386], [-1.978, 9.97, 7.386], [-5.96, 5.988, 7.386], [2.004, 5.988, 7.386], [-1.978, 2.006, 7.386], [-3.99, 5.969, 7.413], [-3.99, 9.952, 7.413], [-0.008, 1.987, 7.413], [-0.008, 5.969, 7.413], [-0.008, 9.952, 7.413], [-1.995, 3.974, 7.413], [-1.995, 7.957, 7.413], [-5.978, 3.974, 7.413], [-5.978, 7.957, 7.413], [1.987, 7.957, 7.413], [-3.982, 3.982, 9.457], [-3.982, 7.965, 9.457], [0.0, 0.0, 9.457], [0.0, 3.982, 9.457], [0.0, 7.965, 9.457], [-1.991, 5.974, 9.457], [-1.991, 9.956, 9.457], [-5.974, 5.974, 9.457], [1.991, 5.974, 9.457], [-1.991, 1.991, 9.457], [-2.029, 5.945, 11.389], [-2.034, 9.914, 11.423], [-6.018, 5.923, 11.392], [1.961, 5.932, 11.391], [-2.043, 1.957, 11.389], [-3.945, 5.992, 11.436], [-3.951, 9.968, 11.45], [0.037, 2.007, 11.456], [0.036, 5.995, 11.456], [-3.947, 2.016, 11.448], [-1.976, 4.017, 11.455], [-1.967, 7.995, 11.45], [-5.962, 4.017, 11.448], [2.013, 4.019, 11.457], [2.009, 8.003, 11.436], [-4.001, 4.024, 13.452], [-3.969, 7.922, 13.456], [-4.025, 11.932, 13.455], [-0.002, 3.985, 13.404], [0.042, 7.981, 13.452], [-2.002, 6.011, 13.46], [-1.976, 9.97, 13.449], [-5.939, 5.963, 13.458], [2.026, 6.009, 13.459], [-2.004, 1.982, 13.459], [-1.866, 6.012, 15.377], [-1.988, 9.96, 15.432], [-6.093, 5.948, 15.378], [2.027, 5.857, 15.379], [-2.019, 2.118, 15.375], [-3.97, 5.986, 15.718], [-3.964, 9.694, 15.462], [-0.054, 2.064, 15.43], [0.07, 5.925, 15.431], [-3.984, 2.276, 15.466], [-1.923, 4.055, 15.431], [-1.71, 7.986, 15.466], [-6.239, 3.983, 15.461], [1.938, 3.932, 15.43], [1.998, 7.985, 15.717], [-0.088, 16.886, 17.301], [-3.029, 12.058, 17.298], [-5.368, 10.965, 17.449], [-2.245, 15.603, 17.347], [-4.316, 14.212, 17.346], [-6.56, 12.967, 17.455], [-8.894, 11.869, 17.301], [-3.635, 17.677, 17.347], [-5.707, 16.283, 17.347], [-7.863, 15.003, 17.299], [-1.984, 9.972, 17.768], [-6.951, 18.535, 17.453], [-0.988, 13.36, 17.451], [-2.49, 8.236, 19.163], [-1.472, 11.71, 19.161], [-3.72, 10.483, 19.161], [-0.628, 15.096, 19.127], [-2.698, 13.827, 19.094], [-4.827, 12.602, 19.129], [-7.103, 11.327, 19.128], [-1.856, 17.222, 19.094], [-3.975, 15.946, 19.089], [-6.094, 14.674, 19.098], [-8.211, 13.447, 19.163], [-5.246, 18.066, 19.097], [-7.318, 16.801, 19.129], [-0.145, 16.713, 20.858], [-3.208, 12.118, 20.858], [-5.352, 10.893, 20.858], [-2.289, 15.488, 20.858], [-4.434, 14.262, 20.858], [-6.578, 13.037, 20.858], [-8.722, 11.812, 20.858], [-3.514, 17.632, 20.858], [-5.659, 16.407, 20.858], [-7.803, 15.181, 20.858], [-1.983, 9.974, 20.858], [-6.884, 18.551, 20.858], [-1.064, 13.343, 20.858], [-2.442, 8.289, 22.591], [-1.523, 11.658, 22.591], [-3.668, 10.433, 22.591], [-0.604, 15.028, 22.591], [-2.748, 13.803, 22.591], [-4.893, 12.578, 22.591], [-7.037, 11.352, 22.591], [-1.83, 17.173, 22.591], [-3.974, 15.947, 22.591], [-6.118, 14.722, 22.591], [-8.263, 13.496, 22.591], [-5.199, 18.092, 22.591], [-7.344, 16.866, 22.591]]}, "notes_on_the_results": {"warnings": ["The ceramic's highest atom, from which the height is taken, is one O that stands 0.27 Å higher than the top of the bare face. It needn't have risen alone."]}, "run_times": ["search of a film's placings with PET-MAD (127 atoms): 224 s on 16 vCPUs (AMD EPYC).", "r²SCAN+rVV10 relaxation of a slab (127 atoms): 288 s on 60 vCPUs (AMD EPYC).", "r²SCAN+rVV10 relaxation of a slab, 4 runs (52 to 75 atoms): 63 to 594 s each on 16 vCPUs (AMD EPYC).", "r²SCAN+rVV10 levels of a slab (127 atoms): 159 s on 60 vCPUs (AMD EPYC)."]}